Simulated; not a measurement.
{"formula": "CaCo2SiB", "space_group": "I4mm", "property": "optical response and colour of a metal", "method": {"name": "r²SCAN", "program": "dft", "known_error": "In our tests on 21 metals, its reflectance near 633 nm missed the measured one by 4 percentage points in the median, but by 19 to 28 in copper, TiN and AuAl₂, and in an earlier test by 38 in VN."}, "notes": ["The spectrum is that of independent particles, without local fields or spin–orbit coupling. The free electrons' damping isn't calculated, but taken as 0.1 eV. The transitions between bands are smeared by 0.1 eV, and their lifetimes, which would smooth peaks and dips, are left out.", "A reflectance is a flat surface's at normal incidence, and the colour is that of its mirror reflection in daylight. They and ε are means over polarisations. The film is free-standing and has that mean ε, and the sunlight is AM1.5G. The sphere is far smaller than the wavelength, and a value for a range is a mean over photon energy. The dip is the lowest clear local minimum from 390 to 750 nm, and its place is only rough.", "The lowest plasmon is taken as the first energy at which ε₁ rises through zero with an ε₂ under 2, or under 5 if that zero is sharp. The strongest peak of energy loss can lie far higher. Over 8 eV ε₁ often grazes zero, so the plasmon can be many eV wide, and another zero could have counted. Its energy hasn't been tested against measurement.", "The remaining notes are on the crystal's structure and ground state.", "r²SCAN puts the magnetic metals Cr, Fe and Co too low in energy beside many of their compounds, so one that has been made can seem unstable, most of all where that element is among its competing phases."], "structure": {"cell": {"a": 3.681, "c": 10.097}, "sites": [["Ca", "2a", 0, 0, 0], ["Co", "4b", 0, 0.5, 0.2304], ["Si", "2a", 0, 0, 0.3492], ["B", "2a", 0, 0, 0.6522]], "relaxed_in": "r²SCAN", "starting_structure": "a calculated one from the Open Quantum Materials Database"}, "values": {"unscreened_plasma_energy_of_free_electrons_eV": 3.95, "least_unscreened_plasma_energy_over_polarisations_eV": 3.52, "polarisation_of_plasmon_and_onset": "along c", "lowest_plasmon_eV": 14.44, "interband_onset_eV": null, "reflectance_percent": {"450 nm": 37, "550 nm": 41, "633 nm": 43, "650 nm": 44}, "permittivity_at_633_nm": {"ε1": 0.99, "ε2": 13}, "dip_in_reflectance": {"wavelength_nm": 490, "reflectance_percent": 33}, "interband_ε2": {"0.5 eV": 21, "0.75 eV": 17, "1 eV": 21, "1.25 eV": 21, "1.5 eV": 19, "2 eV": 12, "3 eV": 14, "5 eV": 7.2}, "colour_CIELAB": {"L*": 69, "a*": 5, "b*": 3, "C*": 6}, "sunlight_absorbed_by_an_opaque_piece_percent": 50, "daylight_through_a_10_nm_film_percent": 38, "width_of_hyperbolic_range_eV": 0.0, "absorption_of_a_small_sphere_in_water_um2_per_um3": {"400 to 700 nm": 17, "700 to 1350 nm": 8.1}, "mean_interband_ε2_from_800_to_2500_nm": 20}, "ground_state": {"method": "r²SCAN", "program": "dft", "energy_above_hull_meV_per_atom": 87, "magnetic_order": "none"}, "notes_on_the_results": {"notes": ["The free electrons' plasma energy is 3.95 eV (3.5 across c and 4.7 along c). The plasmon is given for light polarised along c, where the crystal conducts best. That polarisation's ε₁ first rises through zero at 1.84 eV, but with an ε₂ of 6.6 that is too damped to count as a plasmon. The lowest zero that is sharp, or has little loss, is the plasmon at 14.44 eV.", "Up to 8 eV, the mean ε₂ of the transitions between bands has local peaks of 24 at 1.1 eV and 14 at 3.0 eV. For light polarised along c, the ε₂ of the transitions between bands is already over 1 at 0.3 eV, the lowest energy that is looked at, so no onset is given. A clear window, in which it stays under 1 just above the plasmon, is looked for only where the plasmon lies under 5 eV.", "At 633 nm, by axis, ε is 1.1 + 16i across c and 0.83 + 6.7i along c. Depending on the polarisation, it reflects 48% across c and 33% along c, a contrast of 15 points.", "Between 0.5 and 5 eV, a small sphere of it in water absorbs with its most prominent peak at 2.33 eV, where its cross-section for each volume is 20 μm² per μm³ and ε is 1.9 + 4.6i for the polarisation that absorbs most. By 5 eV that cross-section has risen further, to 70. The sphere's plasmon needs ε₁ near −3.5 and a small ε₂.", "From 3.03 eV to 5.06 eV, ε₁ is negative for one polarisation and positive for another, and that is the widest of several such stretches. But to count as hyperbolic it has to be larger in size than ε₂ in both, and no such range is 0.05 eV wide. Within that stretch it comes nearest at 3.36 eV, where ε is −3.5 + 11i across c and 5.4 + 6.1i along c."]}, "run_times": {"this_property": ["r²SCAN single point with independent-particle optics (5 atoms, 864 k-points, 64 bands, k·p interpolation between the k-points): 65 s on 4 vCPUs (Intel Xeon)."]}}